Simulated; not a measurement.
{"formula": "BaAsO3", "space_group": "P1", "property": "infrared spectrum", "method": {"name": "r²SCAN, from the harmonic vibrations at Γ and the Born charges", "program": "dft", "known_error": "In our tests of r²SCAN on 200 measured infrared and Raman lines of 41 crystals, half of the frequencies were within 1.6% and nine in ten within 7%, soft ones worst, but no intensity was compared with a measurement."}, "notes": ["By symmetry, the optical modes are 27A, seen in both Raman and infrared spectra.", "Only a few kinds of bond are examined in naming a mode's motion, so it may also stretch others.", "The lines are at their harmonic, transverse frequencies. Stability away from Γ wasn't calculated. Intensities are areas, averaged over directions and for a mole of the formula as it's written. A relative one has the largest as 100. Only the main shares of the kinetic energy are given.", "The remaining notes are on the crystal's structure and ground state.", "The gap in r²SCAN is typically 20 to 30% too narrow, by our tests."], "caution": "Some of these results are doubtful; see the notes after them.", "values": {"infrared_active_lines": 27, "strongest_line_cm-1": 690, "its_intensity_km_per_mol": 441, "total_intensity_km_per_mol": 2593, "highest_polar_longitudinal_frequency_cm-1": 894, "lines": [{"frequency_cm-1": 48, "symmetry": "A", "relative_intensity": 0, "raman_active": true, "kinetic_energy": "Ba 50%, O 31%, As 19%"}, {"frequency_cm-1": 67, "symmetry": "A", "relative_intensity": 5, "raman_active": true, "kinetic_energy": "O 48%, Ba 38%"}, {"frequency_cm-1": 72, "symmetry": "A", "relative_intensity": 0, "raman_active": true, "kinetic_energy": "Ba 50%, As 29%, O 21%"}, {"frequency_cm-1": 94, "symmetry": "A", "relative_intensity": 7, "raman_active": true, "kinetic_energy": "Ba 60%, As 27%"}, {"frequency_cm-1": 102, "symmetry": "A", "relative_intensity": 7, "raman_active": true, "kinetic_energy": "Ba 57%, O 24%, As 19%"}, {"frequency_cm-1": 114, "symmetry": "A", "relative_intensity": 7, "raman_active": true, "kinetic_energy": "O 52%, Ba 24%, As 24%"}, {"frequency_cm-1": 120, "symmetry": "A", "relative_intensity": 9, "raman_active": true, "kinetic_energy": "Ba 50%, O 37%"}, {"frequency_cm-1": 131, "symmetry": "A", "relative_intensity": 20, "raman_active": true, "kinetic_energy": "O 39%, Ba 34%, As 27%"}, {"frequency_cm-1": 139, "symmetry": "A", "relative_intensity": 5, "raman_active": true, "kinetic_energy": "O 39%, As 31%, Ba 30%"}, {"frequency_cm-1": 167, "symmetry": "A", "relative_intensity": 6, "raman_active": true, "kinetic_energy": "O 53%, As 29%, Ba 18%", "motion": "bends As₂O₆ groups"}, {"frequency_cm-1": 179, "symmetry": "A", "relative_intensity": 7, "raman_active": true, "kinetic_energy": "O 62%, As 20%, Ba 18%", "motion": "turns As₂O₆ groups"}, {"frequency_cm-1": 196, "symmetry": "A", "relative_intensity": 16, "raman_active": true, "kinetic_energy": "O 74%, As 18%", "motion": "bends As₂O₆ groups"}, {"frequency_cm-1": 236, "symmetry": "A", "relative_intensity": 5, "raman_active": true, "kinetic_energy": "O 82%, As 17%", "motion": "bends As₂O₆ groups"}, {"frequency_cm-1": 276, "symmetry": "A", "relative_intensity": 8, "raman_active": true, "kinetic_energy": "O 86%", "motion": "bends As₂O₆ groups"}, {"frequency_cm-1": 293, "symmetry": "A", "relative_intensity": 24, "raman_active": true, "kinetic_energy": "O 83%, As 17%", "motion": "bends As₂O₆ groups"}, {"frequency_cm-1": 324, "symmetry": "A", "relative_intensity": 17, "raman_active": true, "kinetic_energy": "O 90%", "motion": "bends As₂O₆ groups"}, {"frequency_cm-1": 353, "symmetry": "A", "relative_intensity": 29, "raman_active": true, "kinetic_energy": "O 75%, As 25%", "motion": "bends As₂O₆ groups"}, {"frequency_cm-1": 379, "symmetry": "A", "relative_intensity": 3, "raman_active": true, "kinetic_energy": "O 85%", "motion": "bends As₂O₆ groups"}, {"frequency_cm-1": 392, "symmetry": "A", "relative_intensity": 17, "raman_active": true, "kinetic_energy": "O 83%, As 17%", "motion": "bends As₂O₆ groups"}, {"frequency_cm-1": 408, "symmetry": "A", "relative_intensity": 20, "raman_active": true, "kinetic_energy": "O 80%, As 20%", "motion": "bends As₂O₆ groups"}, {"frequency_cm-1": 475, "symmetry": "A", "relative_intensity": 39, "raman_active": true, "kinetic_energy": "O 81%, As 19%", "motion": "stretches As–O"}, {"frequency_cm-1": 690, "symmetry": "A", "relative_intensity": 100, "raman_active": true, "kinetic_energy": "O 84%, As 16%", "motion": "stretches As–O"}, {"frequency_cm-1": 700, "symmetry": "A", "relative_intensity": 88, "raman_active": true, "kinetic_energy": "O 80%, As 20%", "motion": "stretches As–O antisymmetrically"}, {"frequency_cm-1": 784, "symmetry": "A", "relative_intensity": 9, "raman_active": true, "kinetic_energy": "O 88%", "motion": "stretches As–O"}, {"frequency_cm-1": 816, "symmetry": "A", "relative_intensity": 52, "raman_active": true, "kinetic_energy": "O 86%", "motion": "stretches As–O"}, {"frequency_cm-1": 844, "symmetry": "A", "relative_intensity": 44, "raman_active": true, "kinetic_energy": "O 86%", "motion": "stretches As–O"}, {"frequency_cm-1": 864, "symmetry": "A", "relative_intensity": 46, "raman_active": true, "kinetic_energy": "O 84%, As 16%", "motion": "stretches As–O"}]}, "structure": {"cell": {"a": 5, "b": 5.598, "c": 7.344, "alpha": 107.99, "beta": 108.16, "gamma": 89.46}, "sites": [["Ba", "1a", 0, 0, 0], ["Ba", "1a", 0.2046, 0.6677, 0.465], ["As", "1a", 0.5173, 0.4903, -0.0176], ["As", "1a", 0.6367, 0.1814, 0.5643], ["O", "1a", 0.2998, 0.0994, 0.3915], ["O", "1a", 0.3439, 0.6889, 0.8653], ["O", "1a", 0.3907, 0.4021, 0.1387], ["O", "1a", 0.5147, 0.2047, 0.7962], ["O", "1a", 0.7669, 0.8968, 0.5734], ["O", "1a", 0.8583, 0.6039, 0.0954]], "relaxed_in": "r²SCAN", "starting_structure": "a calculated one from the Open Quantum Materials Database"}, "ground_state": {"method": "r²SCAN", "program": "dft", "energy_above_hull_meV_per_atom": 81, "magnetic_order": "none"}, "notes_on_the_results": {"notes": ["The second strongest line, at 700 cm⁻¹, is 88% as strong as the strongest, so a small error could make them change places.", "The Born charges, as means over directions and each element's atoms, are 2.74 for Ba, 2.74 for As and −1.83 for O. A line's dipole needn't follow from the mean Born charges, since their principal values run from 1.38 to 3.67 for As and from −3.21 to −1.02 for O.", "The remaining notes are on the crystal's structure and ground state.", "The crystal's relaxation moved far from the starting structure."]}, "run_times": {"this_property": ["r²SCAN DFPT Γ-point phonons, permittivity and Born charges with their ground state (10 atoms, 48 k-points, further k-points of its own for the field's response): 31 s on 16 vCPUs (Intel Xeon)."]}}